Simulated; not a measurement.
{"formula": "Hf2V2O8(SO4)", "space_group": "Cc", "property": "electric field gradients and quadrupole couplings", "method": {"name": "r²SCAN", "program": "dft", "known_error": "In our tests on 74 crystals, 83 quadrupole couplings of various elements lay typically 10% from the measured ones, and within 25% four times in five, though small ones can be far off."}, "notes": ["The gradients are for atoms at rest. Vzz is the tensor's principal value of largest size. A coupling is the size of eQVzz/h, for the isotope's tabulated quadrupole moment Q (Stone, IAEA, INDC(NDS)-0833, 2021). A site's number counts its element's sites in the structure's order.", "Spin–orbit coupling is left out, which can move the gradients at and beside Hf. In our tests it moved some heavy elements' by next to nothing, and Bi's in Bi₂Se₃ by over half.", "The remaining notes are on the crystal's structure and ground state.", "In our tests on thirteen oxides of pentavalent V, the gap in r²SCAN was from 13% narrower than the measured one to 30% wider, and more often wider."], "caution": "Some of these results are doubtful; see the notes after them.", "values": {"sites": {"Hf1": {"Vzz_1e21_V_per_m2": -24.9, "asymmetry": 0.2, "isotope": "177Hf", "quadrupole_coupling_size_MHz": 2031, "highest_NQR_line_MHz": 433}, "Hf2": {"Vzz_1e21_V_per_m2": 35.4, "asymmetry": 0.1, "isotope": "177Hf", "quadrupole_coupling_size_MHz": 2882, "highest_NQR_line_MHz": 617}, "V1": {"Vzz_1e21_V_per_m2": 0.96, "asymmetry": 0.31, "Vzz_axis": "at 36° to its shortest bond (to O)", "isotope": "51V", "quadrupole_coupling_size_MHz": 1.21, "highest_NQR_line_MHz": 0.256}, "V2": {"Vzz_1e21_V_per_m2": -1.19, "asymmetry": 0.62, "Vzz_axis": "at 85° to its shortest bond (to O)", "isotope": "51V", "quadrupole_coupling_size_MHz": 1.5, "highest_NQR_line_MHz": 0.308}, "S": {"Vzz_1e21_V_per_m2": -1.08, "asymmetry": 0.97, "isotope": "33S", "quadrupole_coupling_size_MHz": 1.81, "highest_NQR_line_MHz": 1.04}, "O1": {"Vzz_1e21_V_per_m2": 2.95, "asymmetry": 0.11, "isotope": "17O", "quadrupole_coupling_size_MHz": 1.83, "highest_NQR_line_MHz": 0.547}, "O2": {"Vzz_1e21_V_per_m2": 2.99, "asymmetry": 0.17, "isotope": "17O", "quadrupole_coupling_size_MHz": 1.85, "highest_NQR_line_MHz": 0.552}, "O3": {"Vzz_1e21_V_per_m2": 14.9, "asymmetry": 0.02, "isotope": "17O", "quadrupole_coupling_size_MHz": 9.23, "highest_NQR_line_MHz": 2.77}, "O4": {"Vzz_1e21_V_per_m2": 2.43, "asymmetry": 0.13, "isotope": "17O", "quadrupole_coupling_size_MHz": 1.5, "highest_NQR_line_MHz": 0.45}, "O5": {"Vzz_1e21_V_per_m2": 2.66, "asymmetry": 0.19, "isotope": "17O", "quadrupole_coupling_size_MHz": 1.65, "highest_NQR_line_MHz": 0.491}, "O6": {"Vzz_1e21_V_per_m2": 2.62, "asymmetry": 0.06, "isotope": "17O", "quadrupole_coupling_size_MHz": 1.62, "highest_NQR_line_MHz": 0.487}, "O7": {"Vzz_1e21_V_per_m2": 2.66, "asymmetry": 0.1, "isotope": "17O", "quadrupole_coupling_size_MHz": 1.65, "highest_NQR_line_MHz": 0.494}, "O8": {"Vzz_1e21_V_per_m2": 2.55, "asymmetry": 0.28, "isotope": "17O", "quadrupole_coupling_size_MHz": 1.58, "highest_NQR_line_MHz": 0.467}, "O9": {"Vzz_1e21_V_per_m2": 2.62, "asymmetry": 0.13, "isotope": "17O", "quadrupole_coupling_size_MHz": 1.62, "highest_NQR_line_MHz": 0.485}, "O10": {"Vzz_1e21_V_per_m2": 14.9, "asymmetry": 0.02, "isotope": "17O", "quadrupole_coupling_size_MHz": 9.23, "highest_NQR_line_MHz": 2.77}, "O11": {"Vzz_1e21_V_per_m2": 14.6, "asymmetry": 0.05, "isotope": "17O", "quadrupole_coupling_size_MHz": 9.07, "highest_NQR_line_MHz": 2.72}, "O12": {"Vzz_1e21_V_per_m2": 14.6, "asymmetry": 0.03, "isotope": "17O", "quadrupole_coupling_size_MHz": 9.04, "highest_NQR_line_MHz": 2.71}}}, "structure": {"cell": {"a": 15.86, "b": 9.116, "c": 9.53, "beta": 124.81}, "sites": [["Hf", "4a", 0, 0.2456, 0], ["Hf", "4a", 0.2198, 0.2494, 0.6469], ["V", "4a", 0.1067, 0.4635, 0.8246], ["V", "4a", 0.2494, 0.1043, 0.3223], ["S", "4a", 0.4705, 0.3866, 0.8273], ["O", "4a", 0.0263, 0.3563, 0.8482], ["O", "4a", 0.0369, 0.4168, 0.1585], ["O", "4a", 0.0588, 0.1818, 0.4835], ["O", "4a", 0.1437, 0.1591, 0.1342], ["O", "4a", 0.1795, 0.3561, 0.7879], ["O", "4a", 0.1853, 0.4374, 0.5039], ["O", "4a", 0.2311, 0.1301, 0.4796], ["O", "4a", 0.2688, 0.0772, 0.8088], ["O", "4a", 0.3491, 0.2103, 0.3621], ["O", "4a", 0.3765, 0.309, 0.7848], ["O", "4a", 0.461, 0.4584, 0.3587], ["O", "4a", 0.4809, 0.3761, 0.6843]], "relaxed_in": "r²SCAN", "starting_structure": "a guess, made by putting other elements into another crystal's structure, and relaxing or resizing it with learned potentials"}, "ground_state": {"method": "r²SCAN", "program": "dft", "energy_above_hull_meV_per_atom": 0, "magnetic_order": "none"}, "notes_on_the_results": {"notes": ["By Löwdin's projections, V1's d orbitals hold 3.21 electrons, and dxy + dx²−y² − (dxz + dyz)/2 − dz² is +0.03, with z along the axis of Vzz; V2's d orbitals hold 3.22 electrons, and dxy + dx²−y² − (dxz + dyz)/2 − dz² is −0.01, with z along the axis of Vzz. These counts move charge from anions to cations, so they compare only between sites with like neighbours, and to about 0.03 electron. A positive imbalance makes Vzz more positive, but uneven p orbitals, which aren't counted, often outweigh it.", "Where the asymmetry is near 1, Vzz's sign and axis say little."]}, "run_times": {"this_property": ["r²SCAN single point with electric field gradients (34 atoms, 72 k-points): 33 s on 16 vCPUs (AMD EPYC).", "r²SCAN single point (34 atoms, 72 k-points): 52 s on 16 vCPUs (AMD EPYC).", "Together these used 23 vCPU-minutes."]}}